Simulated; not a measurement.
{"formula": "RbAuSe", "space_group": "Cmcm", "property": "Bader charges", "method": {"name": "r²SCAN+rVV10, with Bader's analysis of the density", "program": "our DFT code", "known_error": "In our tests on over 100 crystals, our DFT code's and VASP's mean charges of an element differed by 0.01 e in the median, and by about 0.3 e at most, in perchlorates, where our DFT code's match a calculation with all the electrons."}, "notes": ["A Bader charge is not an oxidation state: in a salt it's usually smaller, and in an alloy it also counts how the atoms share the space.", "Our own script averages the atoms' charges, and gives any maximum of the density on a bond between two like atoms of a non-metal or metalloid to those atoms.", "The values leave out spin–orbit coupling.", "The remaining notes are on the crystal's structure and ground state.", "The gap in r²SCAN+rVV10 is typically 20 to 30% too narrow, by our tests.", "With spin–orbit coupling a gap in r²SCAN+rVV10 is usually too narrow, so it needn't be nearer the real one than the gap without."], "values": {"mean_charges_e": {"Rb": 0.81, "Au": -0.17, "Se": -0.64}, "mean_basin_volumes_Å3": {"Rb": 27.6, "Au": 32.2, "Se": 34.0}}, "structure": {"cell": {"a": 6.719, "b": 8.348, "c": 6.688}, "sites": [["Rb", "4c", 0, 0.3686, 0.25], ["Au", "4a", 0, 0, 0], ["Se", "4c", 0, 0.788, 0.25]], "relaxed_in": "r²SCAN+rVV10", "starting_structure": "a measured one from the Crystallography Open Database"}, "ground_state": {"method": "r²SCAN+rVV10", "program": "our DFT code", "energy_above_hull_meV_per_atom": 0, "magnetic_order": "none"}, "run_times": {"this_property": ["Our DFT code, r²SCAN+rVV10 single point with Bader charges (6 atoms, 192 k-points): 36 s on 4 vCPUs (AMD EPYC)."]}}